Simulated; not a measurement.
{"formula": "MnH2Se2O8", "space_group": "P2_1/c", "property": "magnetic ordering temperature, exchange couplings and magnons", "method": {"name": "r²SCAN+U (U = 1.7 eV on Mn) fit to collinear orders' energies, with a classical Monte Carlo", "program": "The DFT code and UppASD 6.0.2", "known_error": "On oxides and fluorides with a U it was mostly too low, and came within a quarter of the measured ordering temperature for 7 of 9 in our first test but only 1 of 11 in a second, where it gave 0.1 to 2 times the measured one, and it was far too high for a ferromagnetic iodide."}, "notes": ["The couplings are from the energies of collinear orders, with the relaxed crystal held. 21 runs were made, in cells of up to 104 atoms. The k-meshes have 10 to 20 points.", "The magnons are from linear spin-wave theory without anisotropy.", "The Curie–Weiss temperature is much rougher than an ordering temperature, and can have the wrong sign where couplings compete.", "A coupling's neighbours are the number of such pairs that an atom of its first site has, on average.", "With the same couplings, quantum spins S would have mean-field and Curie–Weiss temperatures (S + 1)/S times as large as these classical ones.", "With a U the couplings and magnons may still be too strong. Classical spins order too low, which can hide that in the temperature.", "The remaining notes are on the crystal's structure and ground state.", "In our tests on oxides of divalent Mn or Ni, the gap in r²SCAN with a U was mostly too narrow, by up to 1.8 eV.", "r²SCAN+U can choose the wrong magnetic order, or give one to a crystal that really has none."], "values": {"neel_temperature_K": 18, "mean_field_temperature_K": 29, "curie_weiss_temperature_K": -36, "model_keeps_the_order": true, "magnon_bandwidth_meV": 3.2, "fastest_magnon_speed_km_per_s": 2.1, "slowest_magnon_speed_km_per_s": 0.82, "mean_spins_with_what_they_induce_μB": {"Mn": 5.0}, "chief_couplings": [{"pair": "Mn–Mn", "distance_Å": 4.89, "neighbours": 1, "spins": "opposed", "J_meV": -0.1}, {"pair": "Mn–Mn", "distance_Å": 5.25, "neighbours": 1, "spins": "parallel", "J_meV": -0.14}, {"pair": "Mn–Mn", "distance_Å": 5.52, "neighbours": 2, "spins": "parallel", "J_meV": -0.3}, {"pair": "Mn–Mn", "distance_Å": 5.68, "neighbours": 1, "spins": "opposed", "J_meV": -2.45}, {"pair": "Mn–Mn", "distance_Å": 6.79, "neighbours": 2, "spins": "opposed", "J_meV": -1.59}, {"pair": "Mn–Mn", "distance_Å": 6.89, "neighbours": 2, "spins": "opposed", "J_meV": -1.3}, {"pair": "Mn–Mn", "distance_Å": 7.58, "neighbours": 2, "spins": "opposed", "J_meV": 0.0}, {"pair": "Mn–Mn", "distance_Å": 7.63, "neighbours": 2, "spins": "opposed", "J_meV": -0.01}, {"pair": "Mn–Mn", "distance_Å": 8.39, "neighbours": 2, "spins": "parallel", "J_meV": -0.03}, {"pair": "Mn–Mn", "distance_Å": 8.78, "neighbours": 1, "spins": "parallel", "J_meV": -0.01}, {"pair": "Mn–Mn", "distance_Å": 9.08, "neighbours": 2, "spins": "parallel", "J_meV": -0.01}]}, "structure": {"cell": {"a": 6.894, "b": 10.453, "c": 9.908, "beta": 109.96}, "sites": [["Mn", "4e", 0.1342, 0.0278, 0.3031], ["H", "4e", 0.3, 0.037, 0.8989], ["H", "4e", 0.3104, 0.7124, 0.6938], ["Se", "4e", 0.1301, 0.1805, 0.9863], ["Se", "4e", 0.3411, 0.581, 0.1477], ["O", "4e", 0.0722, 0.6325, 0.6496], ["O", "4e", 0.0941, 0.1679, 0.1389], ["O", "4e", 0.1974, 0.6029, 0.9809], ["O", "4e", 0.1997, 0.5263, 0.2399], ["O", "4e", 0.2046, 0.177, 0.4608], ["O", "4e", 0.3267, 0.0757, 0.9963], ["O", "4e", 0.4311, 0.7294, 0.2158], ["O", "4e", 0.4518, 0.5029, 0.8226]], "relaxed_in": "r²SCAN+U (U = 1.7 eV on Mn)", "starting_structure": "a measured one from the Crystallography Open Database"}, "ground_state": {"method": "r²SCAN+U", "program": "dft", "energy_above_hull_meV_per_atom": 30, "magnetic_order": "antiferromagnetic"}, "notes_on_the_results": {"notes": ["They are fitted to E = −Σ J e·e over pairs of unit vectors, so a positive J favours parallel spins. There are 11 couplings, out to 9.1 Å, which take in those of longer bonds. The fit has no separate term for one bond within that reach, at 9.08 Å, so its coupling is either missing or taken in by others. The fit misses the energies by 0.00 meV per spin, where those energies span 8.4 meV per spin.", "All of one atom's couplings add up to: Mn +7.54 meV. In such a sum each counts as positive where it favours this order. In the model, parallel spins lie 8.4 meV per spin above this order, with the structure held.", "In the model this order is stable against every small turn, so no spiral, canting or other order lies lower."]}, "run_times": {"this_property": ["r²SCAN+U single point, 21 runs (spin-polarised): from 13 s (52 atoms, 20 k-points) to 59 s (104 atoms, 12 k-points) on 16 vCPUs, summing to 11 min.", "UppASD, classical Heisenberg Monte Carlo temperature scan with the model's ground state and spin waves (8 spins and 72 couplings per cell, supercells of some thousands of spins): 31 s on 16 vCPUs (AMD EPYC).", "Together these used 3.1 vCPU-hours."]}}